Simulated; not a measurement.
{"formula": "ZnInSnS4", "space_group": "Imma", "property": "band gap", "method": {"name": "HSE06, without phonons or spin–orbit coupling, but for the values that name the coupling", "program": "dft", "known_error": "In our tests HSE06 closed several narrow gaps, of up to 0.3 eV, and an optical one of 0.75 eV. A zero can also be false where the real crystal has a lower symmetry."}, "notes": ["The calculation keeps the crystal's symmetry, so it could miss a gap that needs orbitals or charges to order, or atoms to pair."], "values": {"band_gap_eV": 0.0, "band_gap_with_spin_orbit_eV": 0.0}, "structure": {"cell": {"a": 7.47, "b": 7.651, "c": 10.81}, "sites": [["Zn", "4e", 0, 0.25, 0.6283], ["In", "4a", 0, 0, 0], ["Sn", "4c", 0.25, 0.25, 0.25], ["S", "8h", 0, 0.0011, 0.7558], ["S", "8i", 0.2422, 0.25, 0.0013]], "relaxed_in": "r²SCAN", "starting_structure": "a calculated one from the Alexandria database"}, "ground_state": {"method": "r²SCAN", "program": "dft", "energy_above_hull_meV_per_atom": 87, "band_gap_eV": 0.0, "band_gap_with_spin_orbit_eV": 0.0, "magnetic_order": "none"}, "notes_on_the_results": {"notes": ["When HSE06 is made self-consistent with spin–orbit coupling, there is still no gap."]}, "run_times": {"this_property": ["HSE06 single point with band energies (14 atoms, 48 k-points, bands at 6 k-points): 35 s on 16 vCPUs (Intel Xeon).", "r²SCAN+SOC single point with band energies (14 atoms, 108 k-points, with a search for the band edges over many further k-points): 37 s on 16 vCPUs (AMD EPYC).", "HSE06+SOC single point with band energies (14 atoms, 48 k-points, bands at 1 k-point): 74 s on 32 vCPUs (AMD EPYC).", "Together these used 59 vCPU-minutes."]}}